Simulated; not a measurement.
{"formula": "BaGdCuSe3", "space_group": "Cmcm", "property": "electric field gradients and quadrupole couplings", "method": {"name": "r²SCAN+rVV10", "program": "dft", "known_error": "In our tests on 74 crystals, none a known magnet or with a U, 83 quadrupole couplings lay typically 10% from the measured ones, but small ones can be far off, and in four salts with nearly degenerate d orbitals Fe's Mössbauer splittings were mostly 1.6 to 3 times too large."}, "notes": ["The gradients are for atoms at rest. Vzz is the tensor's principal value of largest size. A coupling is the size of eQVzz/h, for the isotope's tabulated quadrupole moment Q (Stone, IAEA, INDC(NDS)-0833, 2021). A site's number counts its element's sites in the structure's order.", "Spin–orbit coupling is left out, which can move the gradients at and beside Gd. In our tests it moved some heavy elements' by next to nothing, and Bi's in Bi₂Se₃ by over half.", "The gradient at Gd is less sure than the known error says: in our tests on three metals, Gd's was 0.4 to 1.6 times the measured one.", "The gradients are those of the magnetic state, whose order, uneven filling of the orbitals or slight distortion can give a site a gradient or an asymmetry that the structure's symmetry forbids. Where it makes a site's atoms differ, the largest is given. An NQR line leaves out the hyperfine field of that order, which would split it.", "The remaining notes are on the crystal's structure and ground state.", "The gap in r²SCAN+rVV10 is typically 20 to 30% too narrow, by our tests.", "r²SCAN+rVV10 can choose the wrong magnetic order, or give one to a crystal that really has none."], "caution": "Some of these results are doubtful; see the notes after them.", "values": {"sites": {"Ba": {"Vzz_1e21_V_per_m2": 1.96, "asymmetry": 0.08, "isotope": "137Ba", "quadrupole_coupling_size_MHz": 11.2, "highest_NQR_line_MHz": 5.59}, "Gd": {"Vzz_1e21_V_per_m2": 2.46, "asymmetry": 0.48, "isotope": "155Gd", "quadrupole_coupling_size_MHz": 75.6, "highest_NQR_line_MHz": 39.2}, "Cu": {"Vzz_1e21_V_per_m2": -1.1, "asymmetry": 0.57, "Vzz_axis": "along c", "isotope": "63Cu", "quadrupole_coupling_size_MHz": 5.85, "highest_NQR_line_MHz": 3.08}, "Se1": {"Vzz_1e21_V_per_m2": -9.51, "asymmetry": 0.94}, "Se2": {"Vzz_1e21_V_per_m2": 9.81, "asymmetry": 0.0}}}, "structure": {"cell": {"a": 4.17, "b": 13.912, "c": 10.673}, "sites": [["Ba", "4c", 0, 0.2541, 0.25], ["Gd", "4a", 0, 0, 0], ["Cu", "4c", 0, 0.5328, 0.25], ["Se", "4c", 0, 0.9319, 0.25], ["Se", "8f", 0, 0.3641, 0.5638]], "relaxed_in": "r²SCAN+rVV10", "starting_structure": "a measured one from the Crystallography Open Database"}, "ground_state": {"method": "r²SCAN+rVV10", "program": "dft", "energy_above_hull_meV_per_atom": 0, "magnetic_order": "antiferromagnetic"}, "notes_on_the_results": {"notes": ["By Löwdin's projections, Cu's d orbitals hold 9.80 electrons, and dxy + dx²−y² − (dxz + dyz)/2 − dz² is +0.02, with z along the axis of Vzz. These counts move charge from anions to cations, so they compare only between sites with like neighbours, and to about 0.03 electron. A positive imbalance makes Vzz more positive, but uneven p orbitals, which aren't counted, often outweigh it.", "Where the asymmetry is near 1, Vzz's sign and axis say little."]}, "run_times": {"this_property": ["r²SCAN+rVV10 single point with electric field gradients (24 atoms, 72 k-points, spin-polarised): 70 s on 16 vCPUs (AMD EPYC).", "r²SCAN+rVV10 single point (24 atoms, 72 k-points, spin-polarised): 1.9 min on 16 vCPUs (AMD EPYC).", "Together these used 49 vCPU-minutes."]}}